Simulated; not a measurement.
{"material": "amorphous Al₀.₇Si₀.₃O₀.₃₇N₀.₈₆ on GaN", "family": "amorphous insulators on GaN and silicon carbide", "design": {"channel": "GaN", "host": "Al", "guest": "Si", "share": 0.3, "nitrogen": 0.7}, "what": "one periodic stack of amorphous Al₀.₇Si₀.₃O₀.₃₇N₀.₈₆ and GaN(0001), with two interfaces", "formula": "Al45Ga120H18N179O26Si19", "method": "Quenched from the melt with the learned potential PET-MAD, and partly relaxed in r²SCAN with the channel's inner planes held. The barriers use this stack's line-up, HSE06 edges for the channel, and dielectric-dependent PBE0 edges for the vibrating glass. The channel is two mirrored halves, whose backs are capped with hydrogen and face each other across a gap.", "check_against_measurements": {"summary": "Barriers for holes were compared with 18 photoemission values from three groups, mostly of simple oxides on GaN. A change of insulator within one group's values was 0.63 eV off, against 1.03 eV for predicting no change, but among the metal oxides alone it was hardly better than predicting no change. Barriers for electrons failed the same check (1.6 eV off, no better than no change), and oxynitrides, the interface's own dipole and the other properties are unchecked.", "properties": {"barrier for holes": {"bar": "missed, with an error in a change of 0.63 eV, where 0.5 was allowed and predicting no change gives 1.03", "least_change_taken_as_resolved": "0.65 eV"}}, "failed": {"barrier for electrons": "an error in a change of 1.63 eV, against a bar of 0.50 and 1.60 for predicting no change"}}, "known_limit": "Against 12 measured cases on GaN and SiC, ten of this method's conduction edges were within about 0.8 eV, as often high as low. MgO's was about 3 eV too low, and that of an oxide of Al and Ti 1.5 eV too high. So a change in the barrier for electrons between insulators was no better than predicting none.", "caveats": ["By our own rule, a cell is partly crystallised if its cations' strongest Bragg peak is over half a perfect crystal's. Glassy ones have 0.15 to 0.4 of it, and some lie between.", "The hybrid's gaps of these glasses can miss those of real films by about 2 eV either way. Silica's is 9.9 eV against a measured 8.9 (Afanas'ev and Stesmans, 2000), and MgO's barriers on GaN are 2.3 eV for holes and 0.1 for electrons, against a measured 1.2 and 2.8 (Supardan and colleagues, 2019)."], "quench_ps": 13.8, "partly_crystallised": false, "strongest_bragg_peak_of_the_cations": 0.294, "barriers_ev": {"electrons": 0.925, "holes": 0.726}, "r2scan_gap_at_one_k_point_ev": 1.901, "largest_force_left_ev_angstrom": 0.063, "structure_from_learned_potential": {"lattice_angstrom": [[9.567, 5.524, 0.0], [-9.567, 5.524, 0.0], [0.0, 0.0, 47.851]], "sites_fractional": [["Ga", 0.0044, 0.5038, 0.5891], ["Ga", 0.1741, 0.8375, 0.5846], ["Ga", 0.0127, 0.0041, 0.5844], ["Ga", 0.1722, 0.3352, 0.5849], ["Ga", 0.3411, 0.673, 0.5875], ["Ga", 0.3441, 0.1776, 0.5862], ["Ga", 0.5136, 0.5141, 0.5855], ["Ga", 0.6763, 0.8472, 0.5855], ["Ga", 0.5066, 0.0119, 0.585], ["Ga", 0.6742, 0.3421, 0.5885], ["Ga", 0.843, 0.6747, 0.5896], ["Ga", 0.8452, 0.1738, 0.5868], ["N", 0.172, 0.6683, 0.5738], ["N", 0.3385, 0.006, 0.5726], ["N", 0.1756, 0.1716, 0.5717], ["N", 0.3399, 0.5061, 0.5728], ["N", 0.5038, 0.8412, 0.5731], ["N", 0.5103, 0.3451, 0.5726], ["N", 0.6804, 0.68, 0.5733], ["N", 0.8461, 0.0088, 0.572], ["N", 0.6774, 0.1754, 0.5731], ["N", 0.8407, 0.5067, 0.5743], ["N", 0.007, 0.8355, 0.5722], ["N", 0.0071, 0.3411, 0.573], ["Ga", 0.1668, 0.6656, 0.5326], ["Ga", 0.3338, 0.0008, 0.5318], ["Ga", 0.1679, 0.1672, 0.5315], ["Ga", 0.3343, 0.5009, 0.5322], ["Ga", 0.4999, 0.8339, 0.5322], ["Ga", 0.5018, 0.335, 0.5322], ["Ga", 0.6694, 0.6684, 0.5324], ["Ga", 0.8349, 0.0014, 0.5317], ["Ga", 0.6688, 0.1687, 0.5324], ["Ga", 0.8342, 0.5009, 0.5333], ["Ga", 0.9997, 0.8325, 0.5319], ["Ga", 0.0004, 0.3346, 0.5323], ["N", 0.0, 0.5, 0.5187], ["N", 0.1667, 0.8333, 0.5187], ["N", 0.0, 0.0, 0.5187], ["N", 0.1667, 0.3333, 0.5187], ["N", 0.3333, 0.6667, 0.5187], ["N", 0.3333, 0.1667, 0.5187], ["N", 0.5, 0.5, 0.5187], ["N", 0.6667, 0.8333, 0.5187], ["N", 0.5, 0.0, 0.5187], ["N", 0.6667, 0.3333, 0.5187], ["N", 0.8333, 0.6667, 0.5187], ["N", 0.8333, 0.1667, 0.5187], ["Ga", 0.0, 0.5, 0.4778], ["Ga", 0.1667, 0.8333, 0.4778], ["Ga", 0.0, 0.0, 0.4778], ["Ga", 0.1667, 0.3333, 0.4778], ["Ga", 0.3333, 0.6667, 0.4778], ["Ga", 0.3333, 0.1667, 0.4778], ["Ga", 0.5, 0.5, 0.4778], ["Ga", 0.6667, 0.8333, 0.4778], ["Ga", 0.5, 0.0, 0.4778], ["Ga", 0.6667, 0.3333, 0.4778], ["Ga", 0.8333, 0.6667, 0.4778], ["Ga", 0.8333, 0.1667, 0.4778], ["N", 0.1667, 0.6667, 0.4644], ["N", 0.3333, 1.0, 0.4644], ["N", 0.1667, 0.1667, 0.4644], ["N", 0.3333, 0.5, 0.4644], ["N", 0.5, 0.8333, 0.4644], ["N", 0.5, 0.3333, 0.4644], ["N", 0.6667, 0.6667, 0.4644], ["N", 0.8333, 1.0, 0.4644], ["N", 0.6667, 0.1667, 0.4644], ["N", 0.8333, 0.5, 0.4644], ["N", 0.0, 0.8333, 0.4644], ["N", 1.0, 0.3333, 0.4644], ["Ga", 0.1667, 0.6667, 0.4235], ["Ga", 0.3333, 1.0, 0.4235], ["Ga", 0.1667, 0.1667, 0.4235], ["Ga", 0.3333, 0.5, 0.4235], ["Ga", 0.5, 0.8333, 0.4235], ["Ga", 0.5, 0.3333, 0.4235], ["Ga", 0.6667, 0.6667, 0.4235], ["Ga", 0.8333, 1.0, 0.4235], ["Ga", 0.6667, 0.1667, 0.4235], ["Ga", 0.8333, 0.5, 0.4235], ["Ga", 0.0, 0.8333, 0.4235], ["Ga", 1.0, 0.3333, 0.4235], ["N", 0.0, 0.5, 0.4101], ["N", 0.1667, 0.8333, 0.4101], ["N", 0.0, 0.0, 0.4101], ["N", 0.1667, 0.3333, 0.4101], ["N", 0.3333, 0.6667, 0.4101], ["N", 0.3333, 0.1667, 0.4101], ["N", 0.5, 0.5, 0.4101], ["N", 0.6667, 0.8333, 0.4101], ["N", 0.5, 0.0, 0.4101], ["N", 0.6667, 0.3333, 0.4101], ["N", 0.8333, 0.6667, 0.4101], ["N", 0.8333, 0.1667, 0.4101], ["Ga", 0.0, 0.5, 0.3692], ["Ga", 0.1667, 0.8333, 0.3692], ["Ga", 0.0, 0.0, 0.3692], ["Ga", 0.1667, 0.3333, 0.3692], ["Ga", 0.3333, 0.6667, 0.3692], ["Ga", 0.3333, 0.1667, 0.3692], ["Ga", 0.5, 0.5, 0.3692], ["Ga", 0.6667, 0.8333, 0.3692], ["Ga", 0.5, 0.0, 0.3692], ["Ga", 0.6667, 0.3333, 0.3692], ["Ga", 0.8333, 0.6667, 0.3692], ["Ga", 0.8333, 0.1667, 0.3692], ["N", 0.1667, 0.6667, 0.3559], ["N", 0.3333, 1.0, 0.3559], ["N", 0.1667, 0.1667, 0.3559], ["N", 0.3333, 0.5, 0.3559], ["N", 0.5, 0.8333, 0.3559], ["N", 0.5, 0.3333, 0.3559], ["N", 0.6667, 0.6667, 0.3559], ["N", 0.8333, 1.0, 0.3559], ["N", 0.6667, 0.1667, 0.3559], ["N", 0.8333, 0.5, 0.3559], ["N", 0.0, 0.8333, 0.3559], ["N", 1.0, 0.3333, 0.3559], ["H", 0.3333, 1.0, 0.3346], ["H", 0.1667, 0.1667, 0.3346], ["H", 0.3333, 0.5, 0.3346], ["H", 0.5, 0.8333, 0.3346], ["H", 0.6667, 0.6667, 0.3346], ["H", 0.6667, 0.1667, 0.3346], ["H", 0.8333, 0.5, 0.3346], ["H", 0.0, 0.8333, 0.3346], ["H", 1.0, 0.3333, 0.3346], ["Ga", 0.9905, 0.4937, 0.9977], ["Ga", 0.1655, 0.8228, 0.9987], ["Ga", 0.0007, 0.0046, 0.9981], ["Ga", 0.1649, 0.3334, 0.0003], ["Ga", 0.3346, 0.6622, 0.0006], ["Ga", 0.3306, 0.1666, 0.0014], ["Ga", 0.5024, 0.4992, 0.0017], ["Ga", 0.6635, 0.8385, 0.9973], ["Ga", 0.496, 0.0069, 0.998], ["Ga", 0.6614, 0.3358, 0.0023], ["Ga", 0.8301, 0.6706, 0.9981], ["Ga", 0.831, 0.1689, 0.0042], ["N", 0.1632, 0.6582, 0.0119], ["N", 0.3258, 0.9916, 0.0131], ["N", 0.1629, 0.1659, 0.0139], ["N", 0.3333, 0.4978, 0.0143], ["N", 0.4969, 0.8375, 0.0115], ["N", 0.4957, 0.3318, 0.0155], ["N", 0.6648, 0.6735, 0.0133], ["N", 0.832, 0.9978, 0.0132], ["N", 0.6572, 0.1665, 0.0152], ["N", 0.8308, 0.5043, 0.0135], ["N", 0.0029, 0.8347, 0.0108], ["N", 0.0017, 0.3375, 0.0144], ["Ga", 0.1657, 0.665, 0.0537], ["Ga", 0.3328, 0.9983, 0.0539], ["Ga", 0.1658, 0.1664, 0.0543], ["Ga", 0.3333, 0.4992, 0.0546], ["Ga", 0.5005, 0.8347, 0.0533], ["Ga", 0.4997, 0.3332, 0.0553], ["Ga", 0.6669, 0.6682, 0.0539], ["Ga", 0.8332, 0.9985, 0.054], ["Ga", 0.6643, 0.1663, 0.0551], ["Ga", 0.8335, 0.501, 0.054], ["Ga", 0.0006, 0.8336, 0.0531], ["Ga", 0.0013, 0.3351, 0.0546], ["N", 0.0, 0.5, 0.0677], ["N", 0.1667, 0.8333, 0.0677], ["N", 0.0, 0.0, 0.0677], ["N", 0.1667, 0.3333, 0.0677], ["N", 0.3333, 0.6667, 0.0677], ["N", 0.3333, 0.1667, 0.0677], ["N", 0.5, 0.5, 0.0677], ["N", 0.6667, 0.8333, 0.0677], ["N", 0.5, 0.0, 0.0677], ["N", 0.6667, 0.3333, 0.0677], ["N", 0.8333, 0.6667, 0.0677], ["N", 0.8333, 0.1667, 0.0677], ["Ga", 0.0, 0.5, 0.1086], ["Ga", 0.1667, 0.8333, 0.1086], ["Ga", 0.0, 0.0, 0.1086], ["Ga", 0.1667, 0.3333, 0.1086], ["Ga", 0.3333, 0.6667, 0.1086], ["Ga", 0.3333, 0.1667, 0.1086], ["Ga", 0.5, 0.5, 0.1086], ["Ga", 0.6667, 0.8333, 0.1086], ["Ga", 0.5, 0.0, 0.1086], ["Ga", 0.6667, 0.3333, 0.1086], ["Ga", 0.8333, 0.6667, 0.1086], ["Ga", 0.8333, 0.1667, 0.1086], ["N", 0.1667, 0.6667, 0.1219], ["N", 0.3333, 1.0, 0.1219], ["N", 0.1667, 0.1667, 0.1219], ["N", 0.3333, 0.5, 0.1219], ["N", 0.5, 0.8333, 0.1219], ["N", 0.5, 0.3333, 0.1219], ["N", 0.6667, 0.6667, 0.1219], ["N", 0.8333, 1.0, 0.1219], ["N", 0.6667, 0.1667, 0.1219], ["N", 0.8333, 0.5, 0.1219], ["N", 0.0, 0.8333, 0.1219], ["N", 1.0, 0.3333, 0.1219], ["Ga", 0.1667, 0.6667, 0.1628], ["Ga", 0.3333, 1.0, 0.1628], ["Ga", 0.1667, 0.1667, 0.1628], ["Ga", 0.3333, 0.5, 0.1628], ["Ga", 0.5, 0.8333, 0.1628], ["Ga", 0.5, 0.3333, 0.1628], ["Ga", 0.6667, 0.6667, 0.1628], ["Ga", 0.8333, 1.0, 0.1628], ["Ga", 0.6667, 0.1667, 0.1628], ["Ga", 0.8333, 0.5, 0.1628], ["Ga", 0.0, 0.8333, 0.1628], ["Ga", 1.0, 0.3333, 0.1628], ["N", 0.0, 0.5, 0.1762], ["N", 0.1667, 0.8333, 0.1762], ["N", 0.0, 0.0, 0.1762], ["N", 0.1667, 0.3333, 0.1762], ["N", 0.3333, 0.6667, 0.1762], ["N", 0.3333, 0.1667, 0.1762], ["N", 0.5, 0.5, 0.1762], ["N", 0.6667, 0.8333, 0.1762], ["N", 0.5, 0.0, 0.1762], ["N", 0.6667, 0.3333, 0.1762], ["N", 0.8333, 0.6667, 0.1762], ["N", 0.8333, 0.1667, 0.1762], ["Ga", 0.0, 0.5, 0.2171], ["Ga", 0.1667, 0.8333, 0.2171], ["Ga", 0.0, 0.0, 0.2171], ["Ga", 0.1667, 0.3333, 0.2171], ["Ga", 0.3333, 0.6667, 0.2171], ["Ga", 0.3333, 0.1667, 0.2171], ["Ga", 0.5, 0.5, 0.2171], ["Ga", 0.6667, 0.8333, 0.2171], ["Ga", 0.5, 0.0, 0.2171], ["Ga", 0.6667, 0.3333, 0.2171], ["Ga", 0.8333, 0.6667, 0.2171], ["Ga", 0.8333, 0.1667, 0.2171], ["N", 0.1667, 0.6667, 0.2305], ["N", 0.3333, 1.0, 0.2305], ["N", 0.1667, 0.1667, 0.2305], ["N", 0.3333, 0.5, 0.2305], ["N", 0.5, 0.8333, 0.2305], ["N", 0.5, 0.3333, 0.2305], ["N", 0.6667, 0.6667, 0.2305], ["N", 0.8333, 1.0, 0.2305], ["N", 0.6667, 0.1667, 0.2305], ["N", 0.8333, 0.5, 0.2305], ["N", 0.0, 0.8333, 0.2305], ["N", 1.0, 0.3333, 0.2305], ["H", 0.3333, 1.0, 0.2518], ["H", 0.1667, 0.1667, 0.2518], ["H", 0.3333, 0.5, 0.2518], ["H", 0.5, 0.8333, 0.2518], ["H", 0.6667, 0.6667, 0.2518], ["H", 0.6667, 0.1667, 0.2518], ["H", 0.8333, 0.5, 0.2518], ["H", 0.0, 0.8333, 0.2518], ["H", 1.0, 0.3333, 0.2518], ["Si", 0.6657, 0.5195, 0.948], ["Si", 0.4897, 0.1933, 0.9467], ["O", 0.7333, 0.9664, 0.7798], ["Al", 0.6809, 0.5933, 0.8283], ["Al", 0.9925, 0.3308, 0.8959], ["N", 0.1746, 0.3247, 0.6251], ["Al", 0.8464, 0.1616, 0.7913], ["Al", 0.4824, 0.4188, 0.9019], ["N", 0.2395, 0.1663, 0.7765], ["Al", 0.4688, 0.3945, 0.7283], ["O", 0.3734, 0.4721, 0.6687], ["Al", 0.2943, 0.607, 0.8988], ["N", 0.8471, 0.3484, 0.8762], ["N", 0.9338, 0.6934, 0.7206], ["Al", 0.0115, 0.0928, 0.8571], ["Al", 0.6719, 0.0525, 0.6379], ["N", 0.5771, 0.0792, 0.8718], ["O", 0.0284, 0.2378, 0.7897], ["Al", 0.332, 0.4896, 0.6342], ["N", 0.484, 0.239, 0.9112], ["N", 0.0281, 0.9934, 0.6252], ["N", 0.3588, 0.2042, 0.7262], ["N", 0.7979, 0.245, 0.8203], ["Al", 0.1855, 0.0392, 0.9428], ["N", 0.0559, 0.0535, 0.8204], ["Si", 0.1442, 0.1987, 0.8003], ["N", 0.4997, 0.0324, 0.9549], ["N", 0.1911, 0.1819, 0.6789], ["Al", 0.0167, 0.3269, 0.6405], ["Al", 0.1775, 0.9856, 0.8351], ["Al", 0.1334, 0.8586, 0.8867], ["O", 0.191, 0.1762, 0.9197], ["O", 0.8677, 0.9753, 0.6745], ["N", 0.3633, 0.3258, 0.872], ["Al", 0.9995, 0.6406, 0.8108], ["Al", 0.9767, 0.5457, 0.8793], ["O", 0.9737, 0.208, 0.9201], ["Si", 0.5084, 0.2053, 0.6388], ["Si", 0.7141, 0.7945, 0.7787], ["N", 0.1508, 0.6647, 0.6789], ["N", 0.6262, 0.5068, 0.708], ["Si", 0.7023, 0.9128, 0.6881], ["Al", 0.1854, 0.6764, 0.6409], ["Si", 0.0813, 0.1954, 0.9405], ["Al", 0.7322, 0.1167, 0.8527], ["Al", 0.2253, 0.3702, 0.6905], ["N", 0.6655, 0.8702, 0.955], ["N", 0.1897, 0.3405, 0.9603], ["N", 0.3281, 0.9442, 0.7769], ["N", 0.8023, 0.6784, 0.9591], ["N", 0.5742, 0.6683, 0.7653], ["N", 0.5917, 0.7479, 0.6776], ["Si", 0.662, 0.2407, 0.7512], ["Si", 0.0249, 0.8364, 0.6384], ["O", 0.5488, 0.8074, 0.8591], ["N", 0.1025, 0.5309, 0.905], ["N", 0.8558, 0.4805, 0.6813], ["Al", 0.9424, 0.8804, 0.8054], ["Al", 0.1121, 0.7857, 0.6965], ["Si", 0.0197, 0.4988, 0.6779], ["Al", 0.7277, 0.8458, 0.8713], ["Al", 0.5396, 0.731, 0.6404], ["Al", 0.5193, 0.5758, 0.6917], ["O", 0.51, 0.5676, 0.6228], ["O", 0.7464, 0.6792, 0.8621], ["Al", 0.448, 0.8974, 0.8769], ["N", 0.0643, 0.9931, 0.7272], ["Al", 0.4228, 0.6338, 0.7462], ["O", 0.7313, 0.9319, 0.7217], ["N", 0.9456, 0.4773, 0.9581], ["N", 0.3665, 0.484, 0.7214], ["Si", 0.7972, 0.6747, 0.896], ["Si", 0.2104, 0.1176, 0.7436], ["Al", 0.3764, 0.9267, 0.7401], ["Al", 0.3378, 0.8888, 0.9353], ["N", 0.5797, 0.2534, 0.7801], ["N", 0.3414, 0.6662, 0.6287], ["N", 0.6564, 0.0272, 0.6755], ["N", 0.3981, 0.532, 0.9161], ["N", 0.3024, 0.5818, 0.8595], ["N", 0.3391, 0.1515, 0.9633], ["Al", 0.3182, 0.1132, 0.6914], ["N", 0.6795, 0.89, 0.6245], ["Al", 0.8676, 0.9967, 0.6362], ["Al", 0.8267, 0.5008, 0.6426], ["N", 0.6541, 0.3459, 0.9602], ["Si", 0.3513, 0.4749, 0.9503], ["Al", 0.676, 0.048, 0.9474], ["N", 0.8826, 0.8347, 0.7691], ["Al", 0.3894, 0.121, 0.7875], ["O", 0.8135, 0.5425, 0.8097], ["N", 0.8621, 0.1634, 0.6275], ["O", 0.1603, 0.816, 0.6247], ["Al", 0.6856, 0.0141, 0.7463], ["Al", 0.6465, 0.2371, 0.893], ["Al", 0.2911, 0.1448, 0.8937], ["O", 0.2768, 0.9314, 0.7107], ["O", 0.1216, 0.6688, 0.7854], ["N", 0.6656, 0.3473, 0.6283], ["N", 0.4099, 0.7975, 0.9122], ["N", 0.0095, 0.0194, 0.9564], ["N", 0.3569, 0.1868, 0.6252], ["N", 0.9636, 0.6875, 0.8967], ["O", 0.044, 0.8145, 0.8207], ["N", 0.5047, 0.4869, 0.9617], ["O", 0.1829, 0.7678, 0.9562], ["Al", 0.6975, 0.3497, 0.8097], ["Al", 0.1967, 0.1732, 0.6389], ["O", 0.5288, 0.0656, 0.6242], ["N", 0.876, 0.6834, 0.6292], ["Al", 0.5047, 0.7326, 0.9356], ["N", 0.0082, 0.4955, 0.6316], ["O", 0.3662, 0.6305, 0.9621], ["O", 0.7852, 0.1963, 0.7596], ["N", 0.0639, 0.3725, 0.6788], ["Al", 0.9541, 0.3613, 0.8426], ["N", 0.2438, 0.9611, 0.9159], ["Si", 0.7868, 0.5184, 0.7104], ["Si", 0.4462, 0.6793, 0.8368], ["O", 0.7479, 0.3848, 0.7333], ["O", 0.7296, 0.2185, 0.9233], ["N", 0.0465, 0.5605, 0.8409], ["O", 0.5127, 0.5846, 0.829], ["N", 0.8114, 0.1864, 0.9672], ["N", 0.5652, 0.0798, 0.7321], ["Si", 0.803, 0.3194, 0.9521], ["N", 0.2565, 0.8203, 0.8632], ["Al", 0.8235, 0.8507, 0.9435], ["N", 0.0718, 0.8852, 0.6719], ["O", 0.3515, 0.1233, 0.8246], ["O", 0.7566, 0.7749, 0.8126], ["O", 0.5905, 0.395, 0.8314], ["N", 0.3454, 0.7256, 0.8155], ["N", 0.0615, 0.291, 0.8615], ["Al", 0.0354, 0.0124, 0.688], ["Al", 0.4097, 0.2977, 0.837], ["Al", 0.5744, 0.1039, 0.6933], ["Si", 0.2923, 0.7734, 0.7831], ["Si", 0.9505, 0.8279, 0.7392], ["O", 0.2692, 0.3241, 0.8209], ["N", 0.483, 0.1693, 0.6738], ["N", 0.7863, 0.8181, 0.906], ["N", 0.1343, 0.017, 0.8704], ["Al", 0.2495, 0.3901, 0.8555], ["N", 0.8232, 0.0192, 0.8572], ["Al", 0.055, 0.6174, 0.935], ["N", 0.6709, 0.5228, 0.9115], ["N", 0.3636, 0.758, 0.7518], ["Si", 0.2253, 0.6763, 0.8438]]}, "structure_after_r2scan": {"lattice_angstrom": [[9.567, 5.524, 0.0], [-9.567, 5.524, 0.0], [0.0, 0.0, 47.851]], "sites_fractional": [["Ga", 0.002, 0.5002, 0.5891], ["Ga", 0.1724, 0.8346, 0.5848], ["Ga", 0.0106, 0.0007, 0.5844], ["Ga", 0.17, 0.3317, 0.5849], ["Ga", 0.339, 0.67, 0.5875], ["Ga", 0.3423, 0.1747, 0.5862], ["Ga", 0.5114, 0.5111, 0.5856], ["Ga", 0.6736, 0.8438, 0.5855], ["Ga", 0.5048, 0.0091, 0.5849], ["Ga", 0.6715, 0.3388, 0.5885], ["Ga", 0.8413, 0.671, 0.5893], ["Ga", 0.8428, 0.1701, 0.5868], ["N", 0.1699, 0.6655, 0.5739], ["N", 0.3369, 0.0033, 0.5726], ["N", 0.1737, 0.1685, 0.5717], ["N", 0.3381, 0.5032, 0.5728], ["N", 0.502, 0.8387, 0.5731], ["N", 0.5084, 0.3424, 0.5727], ["N", 0.6784, 0.677, 0.5734], ["N", 0.844, 0.0055, 0.5721], ["N", 0.6756, 0.1727, 0.5731], ["N", 0.8388, 0.5034, 0.5742], ["N", 0.0057, 0.8327, 0.5722], ["N", 0.0051, 0.3381, 0.5731], ["Ga", 0.1666, 0.6653, 0.5326], ["Ga", 0.3336, 0.0005, 0.5318], ["Ga", 0.1677, 0.1669, 0.5315], ["Ga", 0.334, 0.5006, 0.5322], ["Ga", 0.4996, 0.8336, 0.5322], ["Ga", 0.5016, 0.3348, 0.5323], ["Ga", 0.6691, 0.6681, 0.5325], ["Ga", 0.8347, 0.001, 0.5318], ["Ga", 0.6686, 0.1685, 0.5324], ["Ga", 0.834, 0.5004, 0.5332], ["Ga", 0.9996, 0.8322, 0.5319], ["Ga", 0.0002, 0.3343, 0.5323], ["N", 0.0, 0.5, 0.5187], ["N", 0.1667, 0.8333, 0.5187], ["N", 0.0, 0.0, 0.5187], ["N", 0.1667, 0.3333, 0.5187], ["N", 0.3333, 0.6667, 0.5187], ["N", 0.3333, 0.1667, 0.5187], ["N", 0.5, 0.5, 0.5187], ["N", 0.6667, 0.8333, 0.5187], ["N", 0.5, 0.0, 0.5187], ["N", 0.6667, 0.3333, 0.5187], ["N", 0.8333, 0.6667, 0.5187], ["N", 0.8333, 0.1667, 0.5187], ["Ga", 0.0, 0.5, 0.4778], ["Ga", 0.1667, 0.8333, 0.4778], ["Ga", 0.0, 0.0, 0.4778], ["Ga", 0.1667, 0.3333, 0.4778], ["Ga", 0.3333, 0.6667, 0.4778], ["Ga", 0.3333, 0.1667, 0.4778], ["Ga", 0.5, 0.5, 0.4778], ["Ga", 0.6667, 0.8333, 0.4778], ["Ga", 0.5, 0.0, 0.4778], ["Ga", 0.6667, 0.3333, 0.4778], ["Ga", 0.8333, 0.6667, 0.4778], ["Ga", 0.8333, 0.1667, 0.4778], ["N", 0.1667, 0.6667, 0.4644], ["N", 0.3333, 1.0, 0.4644], ["N", 0.1667, 0.1667, 0.4644], ["N", 0.3333, 0.5, 0.4644], ["N", 0.5, 0.8333, 0.4644], ["N", 0.5, 0.3333, 0.4644], ["N", 0.6667, 0.6667, 0.4644], ["N", 0.8333, 1.0, 0.4644], ["N", 0.6667, 0.1667, 0.4644], ["N", 0.8333, 0.5, 0.4644], ["N", 0.0, 0.8333, 0.4644], ["N", 1.0, 0.3333, 0.4644], ["Ga", 0.1667, 0.6667, 0.4235], ["Ga", 0.3333, 1.0, 0.4235], ["Ga", 0.1667, 0.1667, 0.4235], ["Ga", 0.3333, 0.5, 0.4235], ["Ga", 0.5, 0.8333, 0.4235], ["Ga", 0.5, 0.3333, 0.4235], ["Ga", 0.6667, 0.6667, 0.4235], ["Ga", 0.8333, 1.0, 0.4235], ["Ga", 0.6667, 0.1667, 0.4235], ["Ga", 0.8333, 0.5, 0.4235], ["Ga", 0.0, 0.8333, 0.4235], ["Ga", 1.0, 0.3333, 0.4235], ["N", 0.0, 0.5, 0.4101], ["N", 0.1667, 0.8333, 0.4101], ["N", 0.0, 0.0, 0.4101], ["N", 0.1667, 0.3333, 0.4101], ["N", 0.3333, 0.6667, 0.4101], ["N", 0.3333, 0.1667, 0.4101], ["N", 0.5, 0.5, 0.4101], ["N", 0.6667, 0.8333, 0.4101], ["N", 0.5, 0.0, 0.4101], ["N", 0.6667, 0.3333, 0.4101], ["N", 0.8333, 0.6667, 0.4101], ["N", 0.8333, 0.1667, 0.4101], ["Ga", 0.0, 0.5, 0.3692], ["Ga", 0.1667, 0.8333, 0.3692], ["Ga", 0.0, 0.0, 0.3692], ["Ga", 0.1667, 0.3333, 0.3692], ["Ga", 0.3333, 0.6667, 0.3692], ["Ga", 0.3333, 0.1667, 0.3692], ["Ga", 0.5, 0.5, 0.3692], ["Ga", 0.6667, 0.8333, 0.3692], ["Ga", 0.5, 0.0, 0.3692], ["Ga", 0.6667, 0.3333, 0.3692], ["Ga", 0.8333, 0.6667, 0.3692], ["Ga", 0.8333, 0.1667, 0.3692], ["N", 0.1667, 0.6667, 0.3559], ["N", 0.3333, 1.0, 0.3559], ["N", 0.1667, 0.1667, 0.3559], ["N", 0.3333, 0.5, 0.3559], ["N", 0.5, 0.8333, 0.3559], ["N", 0.5, 0.3333, 0.3559], ["N", 0.6667, 0.6667, 0.3559], ["N", 0.8333, 1.0, 0.3559], ["N", 0.6667, 0.1667, 0.3559], ["N", 0.8333, 0.5, 0.3559], ["N", 0.0, 0.8333, 0.3559], ["N", 1.0, 0.3333, 0.3559], ["H", 0.3333, 1.0, 0.3346], ["H", 0.1667, 0.1667, 0.3346], ["H", 0.3333, 0.5, 0.3346], ["H", 0.5, 0.8333, 0.3346], ["H", 0.6667, 0.6667, 0.3346], ["H", 0.6667, 0.1667, 0.3346], ["H", 0.8333, 0.5, 0.3346], ["H", 0.0, 0.8333, 0.3346], ["H", 1.0, 0.3333, 0.3346], ["Ga", 0.9877, 0.4914, 0.9975], ["Ga", 0.1636, 0.8211, 0.9988], ["Ga", 0.9986, 0.0026, 0.9983], ["Ga", 0.163, 0.3315, 0.0004], ["Ga", 0.3323, 0.6599, 0.0007], ["Ga", 0.3284, 0.1644, 0.0014], ["Ga", 0.5001, 0.497, 0.0018], ["Ga", 0.6608, 0.8364, 0.9973], ["Ga", 0.4933, 0.0046, 0.9982], ["Ga", 0.6591, 0.3335, 0.0022], ["Ga", 0.8275, 0.6682, 0.998], ["Ga", 0.8288, 0.1666, 0.0041], ["N", 0.1611, 0.6561, 0.0118], ["N", 0.3243, 0.9901, 0.0132], ["N", 0.1612, 0.1643, 0.0139], ["N", 0.3316, 0.496, 0.0143], ["N", 0.4947, 0.8355, 0.0115], ["N", 0.494, 0.3298, 0.0155], ["N", 0.6627, 0.6717, 0.0133], ["N", 0.8299, 0.9956, 0.0132], ["N", 0.6552, 0.1649, 0.0152], ["N", 0.8286, 0.5022, 0.0134], ["N", 0.0007, 0.8327, 0.0108], ["N", 0.9997, 0.3356, 0.0142], ["Ga", 0.1654, 0.6647, 0.0537], ["Ga", 0.3327, 0.9982, 0.054], ["Ga", 0.1656, 0.1663, 0.0543], ["Ga", 0.3331, 0.499, 0.0547], ["Ga", 0.5002, 0.8346, 0.0534], ["Ga", 0.4995, 0.3329, 0.0553], ["Ga", 0.6666, 0.6681, 0.0538], ["Ga", 0.8329, 0.9981, 0.054], ["Ga", 0.664, 0.1662, 0.0551], ["Ga", 0.8331, 0.5008, 0.054], ["Ga", 0.0002, 0.8334, 0.0531], ["Ga", 0.0011, 0.335, 0.0545], ["N", 0.0, 0.5, 0.0677], ["N", 0.1667, 0.8333, 0.0677], ["N", 0.0, 0.0, 0.0677], ["N", 0.1667, 0.3333, 0.0677], ["N", 0.3333, 0.6667, 0.0677], ["N", 0.3333, 0.1667, 0.0677], ["N", 0.5, 0.5, 0.0677], ["N", 0.6667, 0.8333, 0.0677], ["N", 0.5, 0.0, 0.0677], ["N", 0.6667, 0.3333, 0.0677], ["N", 0.8333, 0.6667, 0.0677], ["N", 0.8333, 0.1667, 0.0677], ["Ga", 0.0, 0.5, 0.1086], ["Ga", 0.1667, 0.8333, 0.1086], ["Ga", 0.0, 0.0, 0.1086], ["Ga", 0.1667, 0.3333, 0.1086], ["Ga", 0.3333, 0.6667, 0.1086], ["Ga", 0.3333, 0.1667, 0.1086], ["Ga", 0.5, 0.5, 0.1086], ["Ga", 0.6667, 0.8333, 0.1086], ["Ga", 0.5, 0.0, 0.1086], ["Ga", 0.6667, 0.3333, 0.1086], ["Ga", 0.8333, 0.6667, 0.1086], ["Ga", 0.8333, 0.1667, 0.1086], ["N", 0.1667, 0.6667, 0.1219], ["N", 0.3333, 1.0, 0.1219], ["N", 0.1667, 0.1667, 0.1219], ["N", 0.3333, 0.5, 0.1219], ["N", 0.5, 0.8333, 0.1219], ["N", 0.5, 0.3333, 0.1219], ["N", 0.6667, 0.6667, 0.1219], ["N", 0.8333, 1.0, 0.1219], ["N", 0.6667, 0.1667, 0.1219], ["N", 0.8333, 0.5, 0.1219], ["N", 0.0, 0.8333, 0.1219], ["N", 1.0, 0.3333, 0.1219], ["Ga", 0.1667, 0.6667, 0.1628], ["Ga", 0.3333, 1.0, 0.1628], ["Ga", 0.1667, 0.1667, 0.1628], ["Ga", 0.3333, 0.5, 0.1628], ["Ga", 0.5, 0.8333, 0.1628], ["Ga", 0.5, 0.3333, 0.1628], ["Ga", 0.6667, 0.6667, 0.1628], ["Ga", 0.8333, 1.0, 0.1628], ["Ga", 0.6667, 0.1667, 0.1628], ["Ga", 0.8333, 0.5, 0.1628], ["Ga", 0.0, 0.8333, 0.1628], ["Ga", 1.0, 0.3333, 0.1628], ["N", 0.0, 0.5, 0.1762], ["N", 0.1667, 0.8333, 0.1762], ["N", 0.0, 0.0, 0.1762], ["N", 0.1667, 0.3333, 0.1762], ["N", 0.3333, 0.6667, 0.1762], ["N", 0.3333, 0.1667, 0.1762], ["N", 0.5, 0.5, 0.1762], ["N", 0.6667, 0.8333, 0.1762], ["N", 0.5, 0.0, 0.1762], ["N", 0.6667, 0.3333, 0.1762], ["N", 0.8333, 0.6667, 0.1762], ["N", 0.8333, 0.1667, 0.1762], ["Ga", 0.0, 0.5, 0.2171], ["Ga", 0.1667, 0.8333, 0.2171], ["Ga", 0.0, 0.0, 0.2171], ["Ga", 0.1667, 0.3333, 0.2171], ["Ga", 0.3333, 0.6667, 0.2171], ["Ga", 0.3333, 0.1667, 0.2171], ["Ga", 0.5, 0.5, 0.2171], ["Ga", 0.6667, 0.8333, 0.2171], ["Ga", 0.5, 0.0, 0.2171], ["Ga", 0.6667, 0.3333, 0.2171], ["Ga", 0.8333, 0.6667, 0.2171], ["Ga", 0.8333, 0.1667, 0.2171], ["N", 0.1667, 0.6667, 0.2305], ["N", 0.3333, 1.0, 0.2305], ["N", 0.1667, 0.1667, 0.2305], ["N", 0.3333, 0.5, 0.2305], ["N", 0.5, 0.8333, 0.2305], ["N", 0.5, 0.3333, 0.2305], ["N", 0.6667, 0.6667, 0.2305], ["N", 0.8333, 1.0, 0.2305], ["N", 0.6667, 0.1667, 0.2305], ["N", 0.8333, 0.5, 0.2305], ["N", 0.0, 0.8333, 0.2305], ["N", 1.0, 0.3333, 0.2305], ["H", 0.3333, 1.0, 0.2518], ["H", 0.1667, 0.1667, 0.2518], ["H", 0.3333, 0.5, 0.2518], ["H", 0.5, 0.8333, 0.2518], ["H", 0.6667, 0.6667, 0.2518], ["H", 0.6667, 0.1667, 0.2518], ["H", 0.8333, 0.5, 0.2518], ["H", 0.0, 0.8333, 0.2518], ["H", 1.0, 0.3333, 0.2518], ["Si", 0.6609, 0.5142, 0.948], ["Si", 0.4845, 0.1878, 0.9464], ["O", 0.7261, 0.959, 0.7798], ["Al", 0.6708, 0.584, 0.8283], ["Al", 0.9847, 0.3249, 0.8959], ["N", 0.1709, 0.32, 0.6251], ["Al", 0.8393, 0.1544, 0.7914], ["Al", 0.4762, 0.4118, 0.9018], ["N", 0.2314, 0.1584, 0.7767], ["Al", 0.4628, 0.3861, 0.7283], ["O", 0.3675, 0.4655, 0.6688], ["Al", 0.2862, 0.6003, 0.8991], ["N", 0.8394, 0.3447, 0.8768], ["N", 0.9261, 0.6865, 0.7205], ["Al", 0.0025, 0.0858, 0.8571], ["Al", 0.6685, 0.0481, 0.6381], ["N", 0.5696, 0.0709, 0.8719], ["O", 0.0211, 0.2304, 0.7895], ["Al", 0.3278, 0.4851, 0.6345], ["N", 0.4785, 0.2327, 0.9109], ["N", 0.0245, 0.9885, 0.6252], ["N", 0.352, 0.196, 0.7264], ["N", 0.7877, 0.2348, 0.8206], ["Al", 0.1802, 0.0345, 0.9429], ["N", 0.0457, 0.0451, 0.8203], ["Si", 0.1355, 0.1901, 0.8003], ["N", 0.4938, 0.0272, 0.9549], ["N", 0.186, 0.1746, 0.679], ["Al", 0.0129, 0.3221, 0.6405], ["Al", 0.1663, 0.9786, 0.8349], ["Al", 0.1269, 0.8529, 0.8867], ["O", 0.1867, 0.1715, 0.9198], ["O", 0.8622, 0.9682, 0.6744], ["N", 0.3545, 0.3185, 0.8723], ["Al", 0.9895, 0.6327, 0.8112], ["Al", 0.9695, 0.5402, 0.8795], ["O", 0.9702, 0.2045, 0.9202], ["Si", 0.5047, 0.2006, 0.639], ["Si", 0.7053, 0.7871, 0.7787], ["N", 0.1451, 0.658, 0.6789], ["N", 0.619, 0.4984, 0.7078], ["Si", 0.6973, 0.9064, 0.6881], ["Al", 0.1807, 0.671, 0.6411], ["Si", 0.0776, 0.1915, 0.9405], ["Al", 0.7192, 0.1008, 0.8517], ["Al", 0.2198, 0.362, 0.6907], ["N", 0.6604, 0.8661, 0.9548], ["N", 0.1865, 0.337, 0.9603], ["N", 0.3175, 0.9349, 0.7767], ["N", 0.7974, 0.6741, 0.9589], ["N", 0.5654, 0.6609, 0.7652], ["N", 0.586, 0.7413, 0.6777], ["Si", 0.6542, 0.2319, 0.7512], ["Si", 0.0206, 0.8312, 0.6385], ["O", 0.5401, 0.7989, 0.8591], ["N", 0.0947, 0.5245, 0.905], ["N", 0.8507, 0.4734, 0.6814], ["Al", 0.9319, 0.8713, 0.8055], ["Al", 0.1057, 0.7788, 0.6965], ["Si", 0.0146, 0.4922, 0.6782], ["Al", 0.7189, 0.8354, 0.8711], ["Al", 0.5351, 0.7265, 0.6405], ["Al", 0.5127, 0.5689, 0.6919], ["O", 0.5057, 0.5637, 0.6228], ["O", 0.7379, 0.6695, 0.8623], ["Al", 0.4388, 0.8896, 0.877], ["N", 0.0569, 0.9861, 0.7273], ["Al", 0.4132, 0.6243, 0.7463], ["O", 0.7283, 0.9267, 0.7217], ["N", 0.9397, 0.4718, 0.958], ["N", 0.3589, 0.4741, 0.7215], ["Si", 0.7905, 0.6678, 0.8962], ["Si", 0.2032, 0.1104, 0.7437], ["Al", 0.3679, 0.9164, 0.7402], ["Al", 0.3311, 0.8832, 0.9354], ["N", 0.5709, 0.2437, 0.7801], ["N", 0.3371, 0.6616, 0.6287], ["N", 0.6518, 0.0211, 0.6755], ["N", 0.394, 0.5287, 0.9162], ["N", 0.2934, 0.5734, 0.8598], ["N", 0.3344, 0.1467, 0.9633], ["Al", 0.3122, 0.1054, 0.6916], ["N", 0.6755, 0.8855, 0.6245], ["Al", 0.8635, 0.9914, 0.6362], ["Al", 0.8233, 0.4962, 0.6426], ["N", 0.6487, 0.3409, 0.9601], ["Si", 0.3482, 0.472, 0.9504], ["Al", 0.6704, 0.0433, 0.9473], ["N", 0.8739, 0.8269, 0.7691], ["Al", 0.3806, 0.1122, 0.7876], ["O", 0.8038, 0.5337, 0.81], ["N", 0.8589, 0.1582, 0.6275], ["O", 0.156, 0.811, 0.6248], ["Al", 0.6818, 0.0083, 0.7462], ["Al", 0.6419, 0.23, 0.8928], ["Al", 0.2841, 0.1374, 0.8937], ["O", 0.2708, 0.9241, 0.7107], ["O", 0.111, 0.6598, 0.786], ["N", 0.6621, 0.343, 0.6283], ["N", 0.4023, 0.7913, 0.9122], ["N", 0.005, 0.0163, 0.9565], ["N", 0.3536, 0.1824, 0.6252], ["N", 0.9576, 0.6818, 0.8975], ["O", 0.0343, 0.8066, 0.8211], ["N", 0.5007, 0.4821, 0.9618], ["O", 0.1761, 0.7619, 0.956], ["Al", 0.6877, 0.3407, 0.8098], ["Al", 0.1934, 0.1685, 0.6391], ["O", 0.5264, 0.0623, 0.6242], ["N", 0.8729, 0.6781, 0.6289], ["Al", 0.4991, 0.7288, 0.9354], ["N", 0.0043, 0.4905, 0.6315], ["O", 0.3638, 0.6272, 0.9623], ["O", 0.7786, 0.1896, 0.7597], ["N", 0.0589, 0.3661, 0.6788], ["Al", 0.9422, 0.3527, 0.8431], ["N", 0.2386, 0.9572, 0.9158], ["Si", 0.7793, 0.5103, 0.7103], ["Si", 0.4363, 0.6704, 0.8369], ["O", 0.7406, 0.3761, 0.7333], ["O", 0.7228, 0.2116, 0.9234], ["N", 0.0371, 0.5528, 0.8413], ["O", 0.5026, 0.5754, 0.8292], ["N", 0.8062, 0.1814, 0.9672], ["N", 0.5582, 0.0701, 0.7323], ["Si", 0.797, 0.3138, 0.9521], ["N", 0.2479, 0.8117, 0.8636], ["Al", 0.8181, 0.8462, 0.9432], ["N", 0.0665, 0.8788, 0.6719], ["O", 0.3409, 0.1147, 0.8246], ["O", 0.7461, 0.765, 0.8126], ["O", 0.5799, 0.3855, 0.8312], ["N", 0.3351, 0.7161, 0.8157], ["N", 0.0513, 0.2836, 0.8616], ["Al", 0.0296, 0.0053, 0.688], ["Al", 0.3997, 0.289, 0.8371], ["Al", 0.5669, 0.0949, 0.6935], ["Si", 0.2813, 0.764, 0.7832], ["Si", 0.9416, 0.8204, 0.7392], ["O", 0.2588, 0.3148, 0.8212], ["N", 0.477, 0.1615, 0.6738], ["N", 0.7798, 0.8112, 0.9058], ["N", 0.127, 0.0108, 0.8704], ["Al", 0.2396, 0.3817, 0.8558], ["N", 0.814, 0.0088, 0.8572], ["Al", 0.0468, 0.6124, 0.9346], ["N", 0.6644, 0.5161, 0.9116], ["N", 0.3502, 0.7455, 0.7519], ["Si", 0.216, 0.668, 0.8441]]}, "definitions": "The barrier for holes is the channel's valence edge less the insulator's, and that for electrons is the insulator's conduction edge less the channel's. By our own rule, the glass's valence edge passes over one filled level for every 20 anions, which in oxides usually puts it 0.2 to 0.7 eV under the highest, and with nitrogen can put it further. Its conduction edge passes over up to as many empty levels that are spread over fewer than ten atoms.", "run_times": ["r²SCAN and HSE06 on the channel's crystal (4 atoms): 11 s on 16 vCPUs (Intel Xeon).", "melt, quench and vibrations of the glass with PET-MAD, 6 runs (133 atoms): 2,437 to 2,670 s each on 4 vCPUs (AMD EPYC).", "r²SCAN relaxation of the glass in the DFT code, 6 runs (133 atoms): 77 to 305 s each on 16 vCPUs (AMD EPYC, Intel Xeon).", "levels of the glass in the DFT code, once with HSE06 and twice with dielectric-dependent PBE0, 6 runs (133 atoms): 147 to 272 s each on 16 vCPUs (AMD EPYC, Intel Xeon).", "melt and quench of the insulator on the channel with PET-MAD, 10 runs (317 atoms): 790 to 1,867 s each on 16 vCPUs (AMD EPYC, Intel Xeon).", "r²SCAN relaxation of the stack in the DFT code, 10 runs (407 atoms): 288 to 998 s each on 16 vCPUs (AMD EPYC, Intel Xeon)."]}